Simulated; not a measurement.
{"material": "amorphous SiO₂/largely crystalline HfO₂ with an oxide layer of 50% Ga and 50% Po", "family": "dipole layers between amorphous silica and largely crystalline hafnia", "design": {"dopant": "Ga", "codopant": "Po", "share": 50}, "added_cations_1e14_per_cm2": {"Ga": 3.63, "Po": 3.63}, "method": "Learned potentials made this structure. NEP89 quenched the two films, and PET-MAD relaxed them, and then, with every mass set to 25 u, melted the middle of the stack at 5000 K, held it at 3200 K for 4.5 ps, cooled it to 1400 K in 9 ps and then to 100 K, and relaxed it. r²SCAN at 500 eV (PAW, Γ point, dipole correction) then relaxed it for up to 12 steps, towards 0.12 eV/Å. Atoms tagged 0 stayed where the potentials put them, and those tagged 2 moved as one body. The undoped stacks' and crystalline oxides' values were calculated beforehand in the DFT code, with the same PAW files. A threshold shift is the vacuum step of a blank, which is the same stack with a layer of HfO₂, less this stack's.", "check_against_measurements": "This method missed its check: for six elements, differences between mean shifts were 0.32 V off, where 0.25 was allowed and predicting no change gives 0.44. That supports a large change's direction, and not its size. The other quantities are unchecked. No measured shift was compared for Ga. No measured shift was compared for Po.", "limits": "There is no silicon channel, gate metal or fixed charge, and the layer was put at the interface by hand. The potentials have no explicit long-range electrostatics. PET-MAD's energies favour large dipoles more than r²SCAN's do, so it probably exaggerates differences between layers. The slab's free faces can set its gap. The melt's height is fixed by an assumed volume for each oxide, which the added thickness mostly repeats.", "note": "This is one small glass. Its step scatters from glass to glass by 0.6 to 1.2 V, depending on the layer, so only the mean of many is a prediction. A state's shares are as the DFT code divides it among the atoms, and another division would give other shares.", "zero_of_the_shifts": "The blank only adds HfO₂ to HfO₂, which should shift nothing, yet its vacuum step lies 0.26 ± 0.05 V from that of the stack with no layer, for an unknown cause. So the zero of these shifts is unsure by about that much, and those from the blank were mostly more negative than the measured ones.", "threshold_shift_of_all_cells_V": {"mean": -0.516, "standard_error": 0.066, "cells": 127, "mean_from_the_stack_with_no_layer": -0.252}, "r2SCAN": {"vacuum_step_hafnia_less_silica_eV": -0.984, "slab_gap_eV": 3.194, "highest_filled_state_shares": {"O": 0.95, "Si": 0.0, "Hf": 0.05, "Ga": 0.0, "Po": 0.0}, "lowest_empty_state_shares": {"O": 0.47, "Si": 0.02, "Hf": 0.04, "Ga": 0.01, "Po": 0.46}, "threshold_shift_V": -0.438, "largest_force_left_eV_per_angstrom": 0.144, "dopants": {"Ga": {"effective_coordination_number": 4.19, "oxygen_bond_angstrom": 1.871, "share_of_its_oxygens_on_Si": 0.38, "share_of_its_oxygens_on_Hf": 0.38}, "Po": {"effective_coordination_number": 3.42, "oxygen_bond_angstrom": 2.047, "share_of_its_oxygens_on_Si": 0.53, "share_of_its_oxygens_on_Hf": 0.33}}, "Si_O_Si_bridges": 40, "oxygens_on_one_Si": 16, "O_O_bonds": 0}, "structure_from_the_learned_potentials": {"cell_angstrom": [10.5, 10.5, 29.0], "elements": "O O Si O O O O O O Si Si O Si Si Si O O O Si O O O Si O O O Si Si O O Si O O O Si O Si O O Si O O O O O Si O Si O Si Si O O Si Si Si O O O O O Si O O O O Si Si O O O O Hf Hf O Hf O O Hf O Hf O O Hf Hf O Hf O Hf O O O O O O Hf O O O O O Hf O Hf O O Hf Hf O O Hf O O O O O O O O O Hf O O O O Hf O O Hf Hf Hf O O Hf O Hf Hf O O O O O Hf O Ga Po Ga O O Po O O O Po O Ga Po O O O Ga O O O O O", "tags": "1000010001111101010001000001111010010001110111011001110010010001001010101112121211112221212222111111221111212121222121221211221211112222222211221111111111111111111111", "positions_angstrom": [[5.167, 4.366, 10.172], [2.27, 1.735, 8.416], [4.449, 5.534, 6.218], [8.019, 7.15, 5.225], [8.524, 3.012, 6.45], [9.779, 6.573, 10.358], [5.318, 6.712, 5.477], [0.569, 9.319, 8.666], [6.514, 10.289, 7.716], [2.767, 0.702, 9.631], [1.195, 7.628, 14.266], [5.94, 8.549, 9.832], [9.369, 9.025, 12.893], [0.404, 0.994, 11.582], [6.81, 8.898, 8.533], [10.488, 7.9, 13.18], [5.598, 1.404, 5.853], [8.341, 9.077, 9.148], [6.651, 0.181, 6.118], [6.735, 7.722, 7.423], [9.37, 0.597, 7.869], [2.511, 7.256, 13.278], [8.494, 4.187, 7.562], [1.124, 5.967, 8.341], [9.398, 8.479, 6.916], [2.342, 7.92, 7.194], [1.857, 1.486, 6.828], [9.881, 3.573, 10.156], [3.92, 1.011, 10.748], [0.752, 4.486, 10.442], [6.106, 3.871, 13.836], [7.057, 4.287, 8.263], [4.169, 6.506, 11.37], [2.818, 5.676, 6.124], [5.484, 4.293, 8.608], [5.733, 4.712, 15.233], [4.62, 2.615, 6.35], [8.17, 0.663, 5.681], [8.886, 5.684, 7.146], [2.991, 7.549, 11.721], [5.825, 7.776, 13.227], [8.246, 8.265, 12.019], [1.88, 10.378, 6.596], [0.867, 6.373, 15.162], [9.907, 10.333, 12.089], [0.764, 6.093, 9.924], [4.791, 5.529, 7.813], [4.51, 4.416, 16.408], [5.921, 10.272, 12.063], [1.972, 9.331, 7.829], [1.638, 6.504, 6.874], [8.558, 4.183, 10.847], [8.723, 9.64, 14.262], [5.32, 5.399, 11.395], [9.27, 1.555, 6.546], [6.573, 7.714, 5.803], [2.268, 3.797, 14.7], [0.367, 1.914, 6.269], [4.869, 4.063, 5.618], [3.921, 0.61, 13.5], [4.868, 2.918, 7.952], [9.285, 6.987, 6.264], [3.149, 9.836, 8.821], [5.083, 4.499, 12.74], [9.59, 3.572, 8.59], [6.321, 9.27, 5.331], [4.304, 0.022, 12.048], [9.541, 9.507, 8.172], [1.492, 0.41, 10.589], [3.066, 2.214, 6.031], [1.821, 7.068, 10.697], [0.346, 6.641, 5.873], [6.616, 2.043, 18.588], [8.362, 4.789, 19.639], [10.135, 0.748, 20.135], [3.138, 0.869, 22.237], [8.462, 1.166, 18.127], [8.388, 9.96, 21.759], [7.771, 9.02, 16.285], [6.637, 7.555, 23.772], [10.141, 2.358, 17.821], [7.611, 3.95, 13.314], [9.946, 8.71, 19.622], [7.414, 5.433, 16.691], [10.138, 6.116, 22.249], [3.134, 4.742, 23.722], [8.391, 3.452, 23.345], [6.639, 5.981, 20.127], [4.889, 8.703, 23.343], [1.521, 9.004, 15.01], [1.389, 7.232, 21.956], [4.887, 1.987, 21.952], [4.888, 7.234, 21.954], [3.136, 9.993, 23.705], [8.62, 5.319, 15.24], [8.4, 10.151, 19.589], [1.037, 5.722, 17.876], [10.365, 4.249, 13.176], [10.206, 5.966, 20.103], [0.696, 0.572, 17.759], [10.136, 7.554, 23.771], [3.138, 6.116, 22.249], [2.842, 0.594, 19.805], [1.316, 4.668, 19.574], [6.768, 0.745, 20.101], [9.99, 3.502, 19.443], [6.637, 6.119, 22.246], [3.313, 1.7, 18.18], [10.142, 2.302, 23.765], [4.581, 9.274, 15.629], [8.388, 8.706, 23.344], [7.917, 3.684, 17.689], [8.393, 4.711, 21.766], [1.392, 1.986, 21.947], [1.384, 9.958, 21.758], [9.58, 8.358, 16.636], [6.64, 9.998, 23.715], [6.741, 0.194, 15.368], [4.894, 9.959, 21.759], [10.143, 4.744, 23.723], [1.132, 10.013, 19.596], [3.138, 2.299, 23.772], [4.582, 2.884, 19.142], [1.554, 8.639, 18.09], [4.884, 4.708, 21.766], [4.888, 3.452, 23.347], [5.467, 4.967, 17.638], [6.639, 4.745, 23.717], [4.647, 0.834, 15.439], [5.072, 4.741, 19.716], [10.306, 7.338, 18.186], [3.162, 5.493, 20.017], [8.387, 7.235, 21.954], [10.14, 0.867, 22.239], [6.638, 2.305, 23.768], [1.388, 8.702, 23.343], [6.638, 0.869, 22.24], [3.141, 7.552, 23.775], [10.138, 9.996, 23.714], [8.39, 1.986, 21.952], [4.127, 2.875, 16.353], [6.669, 7.346, 15.972], [1.391, 3.451, 23.345], [1.388, 4.707, 21.764], [1.59, 9.798, 16.61], [4.808, 7.477, 14.882], [9.475, 3.796, 14.777], [0.128, 3.617, 16.285], [10.066, 2.103, 10.76], [7.69, 1.094, 13.8], [5.275, 0.997, 17.506], [1.773, 3.047, 18.406], [8.907, 2.055, 15.096], [1.785, 3.641, 12.839], [1.072, 1.704, 12.89], [6.454, 8.541, 11.584], [8.666, 5.81, 12.05], [5.864, 2.316, 14.253], [6.74, 6.193, 11.306], [3.321, 5.469, 16.34], [1.522, 4.965, 16.131], [6.812, 3.498, 19.981], [8.524, 6.24, 18.12], [2.903, 0.587, 16.463], [7.451, 9.167, 18.164], [3.52, 9.076, 11.706]]}, "structure_after_r2SCAN": {"cell_angstrom": [10.5, 10.5, 29.0], "elements": "O O Si O O O O O O Si Si O Si Si Si O O O Si O O O Si O O O Si Si O O Si O O O Si O Si O O Si O O O O O Si O Si O Si Si O O Si Si Si O O O O O Si O O O O Si Si O O O O Hf Hf O Hf O O Hf O Hf O O Hf Hf O Hf O Hf O O O O O O Hf O O O O O Hf O Hf O O Hf Hf O O Hf O O O O O O O O O Hf O O O O Hf O O Hf Hf Hf O O Hf O Hf Hf O O O O O Hf O Ga Po Ga O O Po O O O Po O Ga Po O O O Ga O O O O O", "tags": "1000010001111101010001000001111010010001110111011001110010010001001010101112121211112221212222111111221111212121222121221211221211112222222211221111111111111111111111", "positions_angstrom": [[5.166, 4.411, 10.167], [2.27, 1.735, 8.416], [4.449, 5.534, 6.218], [8.019, 7.15, 5.225], [8.524, 3.012, 6.45], [9.738, 6.661, 10.313], [5.318, 6.712, 5.477], [0.569, 9.319, 8.666], [6.514, 10.289, 7.716], [2.776, 0.714, 9.617], [1.23, 7.764, 14.19], [5.919, 8.602, 9.825], [9.332, 9.195, 12.834], [0.425, 1.08, 11.548], [6.81, 8.898, 8.533], [10.516, 8.165, 13.166], [5.598, 1.404, 5.853], [8.339, 9.077, 9.144], [6.651, 0.181, 6.118], [6.735, 7.722, 7.423], [9.37, 0.597, 7.869], [2.501, 7.337, 13.182], [8.494, 4.187, 7.562], [1.124, 5.967, 8.341], [9.398, 8.479, 6.916], [2.342, 7.92, 7.194], [1.857, 1.486, 6.828], [9.904, 3.684, 10.146], [3.937, 1.098, 10.689], [0.753, 4.613, 10.455], [6.024, 4.106, 13.725], [7.057, 4.287, 8.263], [4.112, 6.631, 11.183], [2.818, 5.676, 6.124], [5.484, 4.293, 8.608], [5.73, 4.99, 15.107], [4.62, 2.615, 6.35], [8.17, 0.663, 5.681], [8.886, 5.684, 7.146], [2.973, 7.677, 11.639], [5.645, 7.882, 13.144], [8.203, 8.365, 12.048], [1.88, 10.378, 6.596], [0.79, 6.476, 14.992], [9.831, 10.481, 11.976], [0.729, 6.211, 9.905], [4.791, 5.529, 7.813], [4.516, 4.731, 16.284], [5.933, 10.381, 12.034], [1.972, 9.331, 7.829], [1.638, 6.504, 6.874], [8.568, 4.28, 10.807], [8.683, 9.897, 14.158], [5.259, 5.531, 11.321], [9.27, 1.555, 6.546], [6.573, 7.714, 5.803], [2.134, 3.836, 14.705], [0.367, 1.914, 6.269], [4.869, 4.063, 5.618], [3.939, 0.789, 13.432], [4.868, 2.918, 7.952], [9.285, 6.987, 6.264], [3.149, 9.836, 8.821], [4.92, 4.687, 12.687], [9.59, 3.572, 8.59], [6.321, 9.27, 5.331], [4.317, 0.142, 12.008], [9.541, 9.507, 8.172], [1.506, 0.435, 10.587], [3.066, 2.214, 6.031], [1.763, 7.238, 10.638], [0.346, 6.641, 5.873], [6.618, 2.43, 18.478], [8.36, 5.17, 19.514], [10.188, 1.161, 19.942], [3.162, 1.295, 22.096], [8.472, 1.504, 17.993], [8.412, 10.387, 21.618], [7.798, 9.336, 16.209], [6.661, 7.982, 23.631], [10.211, 2.591, 17.883], [7.486, 4.207, 13.121], [9.973, 9.093, 19.499], [7.424, 5.731, 16.548], [10.162, 6.543, 22.108], [3.158, 5.168, 23.581], [8.416, 3.878, 23.204], [6.661, 6.38, 19.961], [4.914, 9.13, 23.202], [1.737, 9.037, 15.025], [1.414, 7.659, 21.815], [4.911, 2.413, 21.811], [4.913, 7.661, 21.813], [3.16, 10.419, 23.564], [8.581, 5.509, 15.058], [8.415, 10.514, 19.466], [1.065, 6.049, 17.744], [10.338, 4.343, 13.112], [10.232, 6.377, 19.949], [0.757, 0.828, 17.637], [10.161, 7.981, 23.63], [3.162, 6.542, 22.108], [2.879, 0.95, 19.694], [1.333, 5.031, 19.473], [6.801, 1.132, 19.97], [9.993, 3.892, 19.372], [6.661, 6.545, 22.105], [3.349, 2.029, 18.076], [10.166, 2.728, 23.624], [4.689, 9.579, 15.601], [8.412, 9.132, 23.203], [7.836, 4.034, 17.58], [8.417, 5.137, 21.625], [1.416, 2.412, 21.806], [1.408, 10.384, 21.617], [9.63, 8.719, 16.528], [6.664, 10.424, 23.574], [6.778, 0.492, 15.283], [4.918, 10.385, 21.618], [10.167, 5.171, 23.582], [1.178, 10.339, 19.492], [3.162, 2.725, 23.631], [4.61, 3.278, 18.974], [1.62, 8.917, 18.035], [4.908, 5.135, 21.625], [4.912, 3.878, 23.206], [5.438, 5.39, 17.483], [6.663, 5.171, 23.576], [4.684, 1.12, 15.366], [5.088, 5.14, 19.583], [10.338, 7.677, 18.097], [3.176, 5.877, 19.869], [8.411, 7.662, 21.814], [10.164, 1.293, 22.098], [6.662, 2.731, 23.627], [1.412, 9.128, 23.202], [6.662, 1.296, 22.099], [3.165, 7.979, 23.634], [10.162, 10.422, 23.573], [8.414, 2.412, 21.811], [4.158, 3.188, 16.256], [6.71, 7.651, 15.834], [1.415, 3.877, 23.204], [1.412, 5.133, 21.623], [1.682, 10.034, 16.524], [4.79, 7.779, 14.897], [9.523, 3.994, 14.774], [0.076, 3.858, 16.317], [10.146, 2.227, 10.745], [7.673, 1.315, 13.672], [5.301, 1.32, 17.411], [1.8, 3.364, 18.364], [8.908, 2.268, 14.89], [1.743, 3.705, 12.838], [1.092, 1.771, 12.87], [6.419, 8.626, 11.576], [8.607, 5.879, 12.01], [5.85, 2.55, 14.148], [6.694, 6.3, 11.28], [3.294, 5.735, 16.111], [1.496, 5.176, 16.066], [6.811, 3.886, 19.883], [8.571, 6.558, 17.932], [2.931, 0.879, 16.36], [7.458, 9.482, 18.081], [3.512, 9.203, 11.675]]}, "run_times": ["melt and quench of 2 cells with the learned potential PET-MAD, 64 runs (166 atoms): 2,006 to 6,921 s each on 4 vCPUs (AMD EPYC, Intel Xeon).", "r²SCAN relaxation, 128 runs (166 atoms): 451 to 1,874 s each on 16 vCPUs (AMD EPYC, Intel Xeon).", "HSE06 single point, 4 runs (166 atoms): 658 to 1,834 s each on 16 vCPUs (AMD EPYC, Intel Xeon)."]}